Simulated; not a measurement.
{"material": "amorphous Zr₅₈Al₃₇Ti₅ oxide", "nominal_atomic_percent": {"Al": 13.14, "O": 64.48, "Ti": 1.78, "Zr": 20.6}, "how_its_cells_were_made": "The learned potential PET-MAD-S 1.6 cooled 6 melts of about 100 atoms (starting temperature 3400 to 3900 K) at 74 to 87 K/ps, with its pressure corrected to DFT's, to 45% of their starting temperature, and then to 300 K in a few ps. VASP, in r²SCAN+rVV10 without spin, then relaxed each glass's atoms and volume at 0 K. Springs kept the hot anions from pairing. So fast a quench leaves more disorder than a real glass has, and the composition may really crystallise or unmix.", "cell": "Number 6 of 6. One cell's values scatter about the glass's.", "atoms_in_the_cell": {"Al": 12, "O": 62, "Ti": 2, "Zr": 20}, "structure": {"method": "A learned potential's quench, last relaxed in r²SCAN+rVV10 by our DFT code.", "cubic_cell_side_angstrom": 10.465, "positions_angstrom": {"Al": [[0.03, 2.79, 1.99], [5.69, 3.42, 3.47], [4.12, 6.35, 0.36], [6.74, 4.94, 1.1], [9.7, 5.6, 2.03], [3.44, 1.97, 8.3], [0.21, 10.11, 1.8], [6.97, 9.86, 6.22], [9.5, 1.83, 6.85], [9.56, 8.94, 6.32], [7.63, 9.11, 1.76], [5.94, 0.53, 3.31]], "O": [[6.46, 4.91, 2.92], [9.97, 9.35, 7.99], [6.1, 9.99, 1.86], [0.07, 10.03, 0.04], [5.17, 9.55, 6.21], [7.97, 5.11, 5.48], [5.71, 6.47, 1.09], [4.38, 6.69, 9.17], [1.77, 3.04, 1.59], [4.26, 0.32, 3.73], [3.03, 7.58, 1.02], [10.2, 9.52, 4.68], [7.65, 1.44, 10.23], [10.0, 7.05, 9.6], [2.08, 1.86, 9.52], [0.32, 8.29, 2.08], [7.47, 7.89, 2.99], [2.24, 1.46, 4.73], [6.57, 7.5, 8.36], [2.47, 8.85, 5.01], [10.15, 2.87, 0.32], [8.58, 6.05, 7.82], [1.86, 6.01, 8.88], [10.38, 4.25, 8.8], [8.87, 10.21, 2.28], [7.92, 8.72, 0.07], [2.09, 10.12, 2.05], [5.51, 4.99, 7.34], [0.79, 5.54, 1.2], [4.02, 1.08, 1.27], [5.67, 6.57, 4.94], [3.1, 5.3, 6.01], [6.83, 10.09, 8.04], [8.27, 6.04, 1.2], [0.88, 1.9, 6.88], [7.87, 8.31, 6.08], [3.76, 7.48, 7.05], [9.98, 6.23, 3.66], [3.88, 2.24, 6.53], [8.74, 0.26, 6.28], [1.28, 3.83, 3.99], [0.12, 7.43, 6.11], [7.49, 4.68, 9.87], [0.41, 4.6, 6.29], [5.64, 3.63, 0.75], [3.22, 4.88, 0.63], [4.6, 7.94, 3.13], [3.89, 3.49, 3.25], [2.91, 3.82, 8.25], [5.13, 2.07, 8.85], [6.39, 2.04, 2.61], [4.71, 9.4, 10.17], [9.37, 3.94, 2.65], [9.38, 2.41, 5.08], [7.98, 2.79, 7.45], [9.69, 1.34, 8.61], [2.0, 8.86, 9.27], [3.07, 0.17, 7.76], [7.07, 0.08, 4.53], [2.32, 6.5, 3.72], [0.26, 1.24, 2.76], [6.02, 2.94, 5.12]], "Ti": [[6.1, 6.83, 3.08], [3.58, 5.63, 7.84]], "Zr": [[3.42, 0.09, 5.7], [0.15, 6.07, 7.73], [2.05, 3.26, 5.87], [1.56, 3.91, 9.98], [4.89, 8.7, 8.37], [5.94, 3.09, 7.03], [1.13, 0.15, 8.77], [9.61, 4.43, 4.72], [3.73, 7.18, 5.07], [0.73, 7.8, 4.07], [4.01, 9.37, 1.59], [8.73, 3.14, 9.4], [2.66, 1.53, 2.76], [7.0, 6.45, 6.55], [9.04, 0.62, 4.17], [2.46, 4.8, 2.57], [8.44, 10.25, 9.22], [1.13, 7.76, 0.15], [8.0, 6.75, 9.68], [5.7, 1.78, 0.41]]}}, "density": {"method": "The volume that VASP's r²SCAN+rVV10 gave after the learned potential's quench.", "known_error": "It was 4% from the measured density (root mean square) in 45 oxide glasses and dense films.", "g_per_cm3": 4.69}, "thermal_conductivity": {"method": "Calculated by the harmonic theory of Allen and Feldman, in r²SCAN+rVV10 without spin, by our plane-wave PAW DFT code. That relaxed the cell's atoms again at its volume, to 0.003 eV/Å, and found its force constants by perturbation theory, at 500 eV and Γ. They were interpolated to 4×4×4 wavevectors, with the long-ranged forces of the Born charges. A mode's diffusivity sums its couplings to the others by the heat flux, and we gave that sum's delta function a Gaussian's standard deviation of 1.3 meV, which is four spacings of the lower half of the modes. The modes have Bose–Einstein statistics, and the structure is frozen at every temperature. Anharmonicity, the long free paths of sound waves, any electrons' heat and a film's interfaces are left out.", "known_error": "It usually reads low, and it failed its check on films. For about 55 bulk oxide glasses at room temperature, it gave a median 0.8 of the measured value, and 0.65 to 1.1 for eight in ten. About a quarter of those were measured as diffusivities, which we multiplied by our own heat capacities. For 19 oxide and nitride films the median was 0.8 too, but that range was 0.5 to 1.6, and it predicted the changes between one laboratory's films no better than assuming none. In–Zn and In–Ga–Zn oxides read 0.45 to 0.75, and no oxide of Hf or Zr could be checked. Other temperatures are nearly unchecked, and the cold values can be much lower still, as Si₃N₄'s was at 100 K.", "at_300_k_w_per_m_k": 1.04, "along_x_y_and_z_at_300_k_w_per_m_k": [1.04, 1.0, 1.07], "by_temperature_w_per_m_k": {"100 K": 0.468, "150 K": 0.685, "200 K": 0.843, "250 K": 0.956, "300 K": 1.04, "400 K": 1.14, "500 K": 1.2, "600 K": 1.23}}, "dielectric_response": {"method": "Perturbation theory in r²SCAN+rVV10 by our DFT code, on a shifted 2×2×2 mesh, with the ions' part from the harmonic modes at Γ. One soft mode can dominate that part in a cell.", "known_error": "These weren't themselves checked against measurements. In 356 oxide cells both constants were a median 2% above those of a method in VASP, whose static constant erred by about 25% against measured oxides. That one was 1.6 to 1.8 times too high for five of nine films with much La or Zr, and only 0.4 to 0.6 of the four highest measured constants, those of Nb₂O₅, SrTa₂O₆, LaLuO₃ and a bismuth borate.", "electronic_dielectric_constant": 4.15, "static_dielectric_constant": 20.9, "mean_born_charges_e": {"Al": 2.93, "O": -2.36, "Ti": 4.49, "Zr": 5.1}}, "run_times": ["r²SCAN+rVV10 relaxation, perturbation theory with a field and Allen–Feldman sums in our DFT code (96 atoms): 430 s on 16 vCPUs (AMD EPYC)."]}